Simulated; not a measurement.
{"material": "amorphous Si₂₅Te₇₅", "nominal_atomic_percent": {"Si": 25.0, "Te": 75.0}, "how_its_cells_were_made": "A learned potential (a NEP) cooled 6 melts of about 100 atoms (starting temperature 1200 K) at 0.7 K/ps, under 0.3 GPa, and another, PET-MAD, annealed them. VASP, in r²SCAN+rVV10 without spin, then relaxed each glass's atoms and volume at 0 K. The melts were cooled under a load, which was chosen to bring six trial glasses near their measured densities. So fast a quench leaves more disorder than a real glass has, and the composition may really crystallise or unmix.", "cell": "Number 1 of 6. One cell's values scatter about the glass's.", "atoms_in_the_cell": {"Si": 25, "Te": 75}, "structure": {"method": "A learned potential's quench, last relaxed in r²SCAN+rVV10 by our DFT code.", "cubic_cell_side_angstrom": 15.308, "positions_angstrom": {"Si": [[14.99, 1.25, 3.23], [9.35, 7.94, 3.94], [4.82, 5.32, 7.28], [7.82, 6.21, 14.23], [6.71, 3.05, 12.41], [10.43, 12.38, 13.49], [7.95, 6.27, 6.21], [1.63, 11.12, 7.19], [12.24, 10.18, 10.76], [10.4, 3.81, 13.25], [8.37, 0.74, 3.29], [13.26, 2.26, 13.15], [5.96, 5.04, 13.38], [2.08, 13.63, 9.11], [0.95, 1.79, 7.18], [11.81, 9.39, 6.86], [12.01, 0.03, 3.41], [3.4, 10.88, 11.41], [5.39, 8.79, 12.77], [9.81, 15.17, 6.49], [13.5, 10.48, 14.23], [1.24, 4.18, 7.02], [14.89, 7.83, 0.28], [7.74, 0.96, 9.45], [7.71, 14.17, 6.43]], "Te": [[1.39, 6.33, 14.66], [11.92, 12.0, 0.19], [10.05, 7.89, 1.51], [2.41, 14.07, 1.17], [4.36, 1.0, 2.42], [6.17, 0.54, 7.49], [6.77, 2.54, 2.51], [10.21, 0.78, 8.78], [13.87, 1.43, 7.9], [1.34, 8.72, 7.95], [2.51, 0.81, 8.96], [15.02, 5.62, 12.52], [12.85, 2.31, 4.07], [6.8, 4.06, 6.37], [14.49, 5.11, 5.95], [5.13, 7.78, 7.74], [10.06, 10.09, 5.1], [12.7, 8.46, 3.41], [14.09, 14.38, 2.32], [12.87, 8.04, 14.06], [11.66, 2.87, 11.28], [14.13, 11.39, 11.93], [13.08, 4.11, 8.12], [4.95, 6.58, 11.66], [3.32, 9.9, 13.76], [12.2, 3.62, 15.02], [10.25, 5.92, 5.18], [7.23, 13.89, 3.99], [5.6, 10.7, 4.56], [0.74, 2.65, 1.36], [3.79, 12.11, 8.0], [7.6, 11.91, 7.51], [14.36, 6.53, 2.37], [6.21, 0.05, 0.62], [4.38, 3.96, 15.03], [8.56, 11.4, 1.45], [4.77, 1.56, 12.4], [3.76, 12.74, 4.13], [12.96, 7.83, 10.25], [11.33, 7.19, 8.09], [4.51, 13.22, 15.0], [11.68, 13.83, 5.45], [7.65, 3.42, 10.09], [4.14, 3.95, 9.29], [0.26, 2.94, 12.36], [1.53, 0.72, 4.95], [6.17, 10.05, 1.9], [7.35, 8.71, 14.36], [11.11, 14.35, 12.09], [15.25, 12.76, 8.1], [5.87, 10.53, 10.98], [3.07, 5.0, 5.38], [13.54, 15.05, 13.43], [11.66, 11.3, 8.53], [2.53, 13.27, 11.58], [8.04, 12.78, 14.38], [5.06, 5.93, 1.64], [6.88, 7.64, 4.38], [10.24, 10.12, 12.3], [1.62, 5.12, 9.3], [2.46, 7.98, 4.77], [9.53, 1.98, 5.17], [7.84, 7.5, 8.42], [1.91, 8.99, 10.7], [10.2, 0.07, 1.65], [1.59, 11.03, 4.57], [1.26, 0.76, 14.75], [8.93, 5.36, 1.05], [6.94, 14.54, 11.17], [9.61, 6.07, 12.44], [8.71, 12.73, 9.91], [8.52, 2.35, 14.08], [0.12, 10.3, 0.56], [3.09, 7.88, 1.94], [14.06, 9.3, 5.75]]}}, "density": {"method": "The volume that VASP's r²SCAN+rVV10 gave after the learned potential's quench.", "known_error": "It was about 4% under the measured density in 32 chalcogenide glasses and films.", "g_per_cm3": 4.76}, "thermal_conductivity": {"method": "Calculated by the harmonic theory of Allen and Feldman, in r²SCAN+rVV10 without spin, by our plane-wave PAW DFT code. That relaxed the cell's atoms again at its volume, to 0.003 eV/Å, and found its force constants by perturbation theory, at 300 eV and Γ. They were interpolated to 4×4×4 wavevectors, with the long-ranged forces of the Born charges. A mode's diffusivity sums its couplings to the others by the heat flux, and we gave that sum's delta function a Gaussian's standard deviation of 0.3 meV, which is four spacings of the lower half of the modes. The modes have Bose–Einstein statistics, and the structure is frozen at every temperature. Anharmonicity, the long free paths of sound waves, any electrons' heat and a film's interfaces are left out.", "known_error": "It usually reads low, and it failed its check on changes. For about 35 chalcogenide glasses and films at room temperature, it gave a median of about 0.75 of the measured value, and 0.6 to 1.15 for eight in ten. Most bulk selenides read about 0.7, as did Ge₂Sb₂Te₅, the best-measured film, while one laboratory's films and two Te-rich glasses mostly read high. It followed the changes among bulk Ge–Ga–Se glasses, but among like tellurides it did worse than assuming none. Other temperatures are unchecked, and many such glasses soften or crystallise below 600 K.", "at_300_k_w_per_m_k": 0.116, "along_x_y_and_z_at_300_k_w_per_m_k": [0.121, 0.111, 0.116], "by_temperature_w_per_m_k": {"100 K": 0.107, "150 K": 0.111, "200 K": 0.114, "250 K": 0.115, "300 K": 0.116, "400 K": 0.117, "500 K": 0.118, "600 K": 0.118}}, "dielectric_response": {"method": "Perturbation theory in r²SCAN+rVV10 by our DFT code, on one shifted k-point, with the ions' part from the harmonic modes at Γ. One soft mode can dominate that part in a cell.", "known_error": "These weren't checked against measurements, and defect levels in a quenched cell's gap can inflate them. In 99 chalcogenide cells the electronic constant was a median 6% above that of a method in VASP, and the static one 9%.", "electronic_dielectric_constant": 10.7, "static_dielectric_constant": 18.8, "mean_born_charges_e": {"Si": 1.88, "Te": -0.63}}, "run_times": ["r²SCAN+rVV10 relaxation, perturbation theory with a field and Allen–Feldman sums in our DFT code (100 atoms): 2,751 s on 16 vCPUs (AMD EPYC)."]}